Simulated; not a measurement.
{"series": "AlN with 6 X on cation sites and 6 Si on cation sites, in a cell of 48 formula units, stress-free", "what_changes": "the element X", "about": "These values are gathered from the members' own records, and the series may have further members that aren't given here. A pair of members is compared in the methods that have both. The methods disagree on it if two put it in opposite orders, each by more than any stated margin, and it's otherwise too close to tell if one is within that margin. Signs are counted likewise. A percentage is null where the mean size is within the margin. Agreement between methods doesn't show that they're right.", "quantities": [{"quantity": "the rock salt phase's energy over the wurtzite phase's, in meV per formula unit", "methods_and_checks": ["DFT, from structures that the learned potential PET-MAD proposed. Each semilocal functional has its own relaxations, and any other method is a single point on those of r²SCAN+rVV10. Rock salt's cations are always quasi-random. The nearest checks against measurements follow, for r²SCAN+rVV10. The dopant's share past which rock salt is lower than wurtzite, against where it first appears in films: 33% off on 4 values (mark 25%). This missed our marks. It's 49% against 35 to 40% in AlScN, 37% against 58% in ZnMgO, and 19% against 30% in AlCrN."], "members": [{"member": "Mg", "r²SCAN+rVV10": 303.4, "r²SCAN": 345.4, "PBEsol": 208.8, "LDA": 191.0, "HSE06": 296.3}, {"member": "Ca", "r²SCAN+rVV10": 413.2, "r²SCAN": 455.1, "PBEsol": 303.8, "LDA": 289.9, "HSE06": 412.3}, {"member": "Zn", "r²SCAN+rVV10": 428.9, "r²SCAN": 472.1, "PBEsol": 332.3, "LDA": 323.1, "HSE06": 421.7}, {"member": "Be", "r²SCAN+rVV10": 411.1, "r²SCAN": 449.5, "PBEsol": 306.6, "LDA": 294.9, "HSE06": 396.6}, {"member": "Sr", "note": "No value, as the rock salt phase distorted past our own limit of 0.40 Å rms."}], "agreement": {"margin": 2.0, "all methods": {"on_each_member's_sign": {"agree": 4, "disagree": 0}, "on_each_pair's_order": {"agree": 5, "disagree": 1}}, "r²SCAN against r²SCAN+rVV10": {"on_each_member's_sign": {"agree": 4, "disagree": 0}, "on_each_pair's_order": {"agree": 6, "disagree": 0}, "mean_difference": 41.4, "mean_absolute_difference_as_percent_of_the_mean_size": 10.6, "mean_absolute_difference_in_changes_between_members_as_percent_of_their_mean_size": 3.8}, "PBEsol against r²SCAN+rVV10": {"on_each_member's_sign": {"agree": 4, "disagree": 0}, "on_each_pair's_order": {"agree": 5, "disagree": 1}, "mean_difference": -101.0, "mean_absolute_difference_as_percent_of_the_mean_size": 26.0, "mean_absolute_difference_in_changes_between_members_as_percent_of_their_mean_size": 13.8}, "LDA against r²SCAN+rVV10": {"on_each_member's_sign": {"agree": 4, "disagree": 0}, "on_each_pair's_order": {"agree": 5, "disagree": 1}, "mean_difference": -114.0, "mean_absolute_difference_as_percent_of_the_mean_size": 29.4, "mean_absolute_difference_in_changes_between_members_as_percent_of_their_mean_size": 14.9}, "HSE06 against r²SCAN+rVV10": {"on_each_member's_sign": {"agree": 4, "disagree": 0}, "on_each_pair's_order": {"agree": 6, "disagree": 0}, "mean_difference": -7.42, "mean_absolute_difference_as_percent_of_the_mean_size": 1.9, "mean_absolute_difference_in_changes_between_members_as_percent_of_their_mean_size": 10.8}}}, {"quantity": "the wurtzite phase's gap, in eV", "methods_and_checks": ["DFT, from structures that the learned potential PET-MAD proposed. Each semilocal functional has its own relaxations, and any other method is a single point on those of r²SCAN+rVV10. The gap counts a defect's level. The nearest checks against measurements follow. The HSE06 gap, against AlScN, AlBN, AlYN and ZnMgO films: 12% off on 13 values (mark 10%); the changes are 39% off; 7 of 8 go the right way. This missed our marks."], "members": [{"member": "Mg", "r²SCAN+rVV10": 3.6, "r²SCAN": 3.6, "PBEsol": 2.93, "LDA": 3.16, "HSE06": 4.4}, {"member": "Ca", "r²SCAN+rVV10": 3.0, "r²SCAN": 2.99, "PBEsol": 2.42, "LDA": 2.65, "HSE06": 3.77}, {"member": "Zn", "r²SCAN+rVV10": 3.22, "r²SCAN": 3.23, "PBEsol": 2.62, "LDA": 2.85, "HSE06": 4.08}, {"member": "Be", "r²SCAN+rVV10": 4.17, "r²SCAN": 4.18, "PBEsol": 3.47, "LDA": 3.63, "HSE06": 4.95}, {"member": "Sr", "r²SCAN+rVV10": 2.44, "r²SCAN": 2.45, "PBEsol": 1.92, "LDA": 2.13, "HSE06": 3.21}], "agreement": {"margin": 0.03, "all methods": {"on_each_member's_sign": {"agree": 5, "disagree": 0}, "on_each_pair's_order": {"agree": 10, "disagree": 0}}, "r²SCAN against r²SCAN+rVV10": {"on_each_member's_sign": {"agree": 5, "disagree": 0}, "on_each_pair's_order": {"agree": 10, "disagree": 0}, "mean_difference": 0.004, "mean_absolute_difference_as_percent_of_the_mean_size": 0.2, "mean_absolute_difference_in_changes_between_members_as_percent_of_their_mean_size": 1.2}, "PBEsol against r²SCAN+rVV10": {"on_each_member's_sign": {"agree": 5, "disagree": 0}, "on_each_pair's_order": {"agree": 10, "disagree": 0}, "mean_difference": -0.614, "mean_absolute_difference_as_percent_of_the_mean_size": 18.7, "mean_absolute_difference_in_changes_between_members_as_percent_of_their_mean_size": 11.1}, "LDA against r²SCAN+rVV10": {"on_each_member's_sign": {"agree": 5, "disagree": 0}, "on_each_pair's_order": {"agree": 10, "disagree": 0}, "mean_difference": -0.402, "mean_absolute_difference_as_percent_of_the_mean_size": 12.2, "mean_absolute_difference_in_changes_between_members_as_percent_of_their_mean_size": 13.5}, "HSE06 against r²SCAN+rVV10": {"on_each_member's_sign": {"agree": 5, "disagree": 0}, "on_each_pair's_order": {"agree": 10, "disagree": 0}, "mean_difference": 0.796, "mean_absolute_difference_as_percent_of_the_mean_size": 24.2, "mean_absolute_difference_in_changes_between_members_as_percent_of_their_mean_size": 5.2}}}, {"quantity": "the barrier to uniform reversal by the layered hexagonal structure, in meV per formula unit", "methods_and_checks": ["DFT, from structures that the learned potential PET-MAD proposed. Each semilocal functional has its own relaxations, and any other method is a single point on those of r²SCAN+rVV10. A barrier is its top over the starting state, so it leaves out the larger climb from any lower structure on the way. Barriers have no measured values. The nearest checks against measurements follow, for r²SCAN+rVV10. The steepest slope of a uniform reversal's energy against its polarisation, in stress-free cells, against alloy films' coercive fields: 4.0 times as large on 9 values (mark 50%). This missed our marks. In clamped AlScN it's 6 times. Films switch by nuclei and moving walls. That slope's relative changes, against those of coercive fields: the changes are 39% off; 12 of 14 go the right way. This met our marks."], "members": [{"member": "Mg", "r²SCAN+rVV10": 225.7, "r²SCAN": 234.9, "PBEsol": 191.4, "LDA": 188.8, "HSE06": 223.5}, {"member": "Ca", "r²SCAN+rVV10": 273.7, "r²SCAN": 284.0, "PBEsol": 226.5, "LDA": 222.9, "HSE06": 271.6}, {"member": "Zn", "r²SCAN+rVV10": 288.1, "r²SCAN": 298.1, "PBEsol": 249.7, "LDA": 250.6, "HSE06": 284.1}, {"member": "Be", "r²SCAN+rVV10": 270.3, "r²SCAN": 278.7, "PBEsol": 232.9, "LDA": 232.5, "HSE06": 266.1}, {"member": "Sr", "r²SCAN+rVV10": 349.0, "r²SCAN": 357.8, "PBEsol": 295.8, "LDA": 296.8, "HSE06": 344.5}], "agreement": {"margin": 2.0, "all methods": {"on_each_member's_sign": {"agree": 5, "disagree": 0}, "on_each_pair's_order": {"agree": 9, "disagree": 1}}, "r²SCAN against r²SCAN+rVV10": {"on_each_member's_sign": {"agree": 5, "disagree": 0}, "on_each_pair's_order": {"agree": 10, "disagree": 0}, "mean_difference": 9.34, "mean_absolute_difference_as_percent_of_the_mean_size": 3.3, "mean_absolute_difference_in_changes_between_members_as_percent_of_their_mean_size": 1.9}, "PBEsol against r²SCAN+rVV10": {"on_each_member's_sign": {"agree": 5, "disagree": 0}, "on_each_pair's_order": {"agree": 9, "disagree": 1}, "mean_difference": -42.1, "mean_absolute_difference_as_percent_of_the_mean_size": 15.0, "mean_absolute_difference_in_changes_between_members_as_percent_of_their_mean_size": 18.0}, "LDA against r²SCAN+rVV10": {"on_each_member's_sign": {"agree": 5, "disagree": 0}, "on_each_pair's_order": {"agree": 9, "disagree": 1}, "mean_difference": -43.0, "mean_absolute_difference_as_percent_of_the_mean_size": 15.3, "mean_absolute_difference_in_changes_between_members_as_percent_of_their_mean_size": 16.6}, "HSE06 against r²SCAN+rVV10": {"on_each_member's_sign": {"agree": 5, "disagree": 0}, "on_each_pair's_order": {"agree": 10, "disagree": 0}, "mean_difference": -3.4, "mean_absolute_difference_as_percent_of_the_mean_size": 1.2, "mean_absolute_difference_in_changes_between_members_as_percent_of_their_mean_size": 2.6}}}, {"quantity": "the barrier on the lowest free path found, in meV per formula unit", "methods_and_checks": ["DFT, from structures that the learned potential PET-MAD proposed. Each semilocal functional has its own relaxations, and any other method is a single point on those of r²SCAN+rVV10. A barrier is its top over the starting state, so it leaves out the larger climb from any lower structure on the way. On a free path the rows of atoms needn't reverse in step, so its barrier depends on the cell's size. The main method is r²SCAN+rVV10. The other methods have only the saddle that is highest in the main one. Barriers have no measured values. The nearest checks against measurements follow, for r²SCAN+rVV10. The steepest slope of a uniform reversal's energy against its polarisation, in stress-free cells, against alloy films' coercive fields: 4.0 times as large on 9 values (mark 50%). This missed our marks. In clamped AlScN it's 6 times. Films switch by nuclei and moving walls. That slope's relative changes, against those of coercive fields: the changes are 39% off; 12 of 14 go the right way. This met our marks."], "members": [{"member": "Mg", "r²SCAN+rVV10": 78.2, "r²SCAN": 75.1, "PBEsol": 75.4, "LDA": 78.5, "HSE06": 75.3}, {"member": "Ca", "r²SCAN+rVV10": 68.7, "r²SCAN": 64.7, "PBEsol": 67.3, "LDA": 70.9, "HSE06": 64.5}, {"member": "Zn", "r²SCAN+rVV10": 84.3, "r²SCAN": 80.4, "PBEsol": 81.2, "LDA": 85.1, "HSE06": 79.4}, {"member": "Be", "r²SCAN+rVV10": 76.2, "r²SCAN": 72.2, "PBEsol": 76.0, "LDA": 79.4, "HSE06": 73.3}, {"member": "Sr", "r²SCAN+rVV10": 58.9, "r²SCAN": 55.5, "PBEsol": 58.5, "LDA": 61.3, "HSE06": 56.0}], "agreement": {"margin": 2.0, "all methods": {"on_each_member's_sign": {"agree": 5, "disagree": 0}, "on_each_pair's_order": {"agree": 9, "disagree": 0, "too_close_to_tell": 1}}, "r²SCAN against r²SCAN+rVV10": {"on_each_member's_sign": {"agree": 5, "disagree": 0}, "on_each_pair's_order": {"agree": 9, "disagree": 0, "too_close_to_tell": 1}, "mean_difference": -3.68, "mean_absolute_difference_as_percent_of_the_mean_size": 5.0, "mean_absolute_difference_in_changes_between_members_as_percent_of_their_mean_size": 4.0}, "PBEsol against r²SCAN+rVV10": {"on_each_member's_sign": {"agree": 5, "disagree": 0}, "on_each_pair's_order": {"agree": 9, "disagree": 0, "too_close_to_tell": 1}, "mean_difference": -1.58, "mean_absolute_difference_as_percent_of_the_mean_size": 2.2, "mean_absolute_difference_in_changes_between_members_as_percent_of_their_mean_size": 13.6}, "LDA against r²SCAN+rVV10": {"on_each_member's_sign": {"agree": 5, "disagree": 0}, "on_each_pair's_order": {"agree": 9, "disagree": 0, "too_close_to_tell": 1}, "mean_difference": 1.78, "mean_absolute_difference_as_percent_of_the_mean_size": 2.4, "mean_absolute_difference_in_changes_between_members_as_percent_of_their_mean_size": 12.3}, "HSE06 against r²SCAN+rVV10": {"on_each_member's_sign": {"agree": 5, "disagree": 0}, "on_each_pair's_order": {"agree": 9, "disagree": 0, "too_close_to_tell": 1}, "mean_difference": -3.56, "mean_absolute_difference_as_percent_of_the_mean_size": 4.9, "mean_absolute_difference_in_changes_between_members_as_percent_of_their_mean_size": 8.8}}}, {"quantity": "the polarisation that reverses by the layered hexagonal structure, in μC/cm²", "methods_and_checks": ["DFT, from structures that the learned potential PET-MAD proposed. Each semilocal functional has its own relaxations, and any other method is a single point on those of r²SCAN+rVV10. The nearest checks against measurements follow, for r²SCAN+rVV10. The polarisation, against the remanent one of AlScN, AlBN, AlYN, AlGdN, GaScN and ZnMgO films: 7% off on 15 values (mark 10%); the changes are 37% off; 6 of 6 go the right way. This met our marks."], "members": [{"member": "Mg", "r²SCAN+rVV10": 134.7, "r²SCAN": 134.4, "PBEsol": 133.5, "LDA": 135.7}, {"member": "Ca", "r²SCAN+rVV10": 129.8, "r²SCAN": 129.5, "PBEsol": 128.7, "LDA": 130.7}, {"member": "Zn", "r²SCAN+rVV10": 137.3, "r²SCAN": 136.9, "PBEsol": 136.4, "LDA": 138.8}, {"member": "Be", "r²SCAN+rVV10": 140.0, "r²SCAN": 139.7, "PBEsol": 139.0, "LDA": 141.2}, {"member": "Sr", "r²SCAN+rVV10": 128.4, "r²SCAN": 128.0, "PBEsol": 127.4, "LDA": 129.4}], "agreement": {"margin": 0.3, "all methods": {"on_each_member's_sign": {"agree": 5, "disagree": 0}, "on_each_pair's_order": {"agree": 10, "disagree": 0}}, "r²SCAN against r²SCAN+rVV10": {"on_each_member's_sign": {"agree": 5, "disagree": 0}, "on_each_pair's_order": {"agree": 10, "disagree": 0}, "mean_difference": -0.34, "mean_absolute_difference_as_percent_of_the_mean_size": 0.3, "mean_absolute_difference_in_changes_between_members_as_percent_of_their_mean_size": 1.0}, "PBEsol against r²SCAN+rVV10": {"on_each_member's_sign": {"agree": 5, "disagree": 0}, "on_each_pair's_order": {"agree": 10, "disagree": 0}, "mean_difference": -1.04, "mean_absolute_difference_as_percent_of_the_mean_size": 0.8, "mean_absolute_difference_in_changes_between_members_as_percent_of_their_mean_size": 2.3}, "LDA against r²SCAN+rVV10": {"on_each_member's_sign": {"agree": 5, "disagree": 0}, "on_each_pair's_order": {"agree": 10, "disagree": 0}, "mean_difference": 1.12, "mean_absolute_difference_as_percent_of_the_mean_size": 0.8, "mean_absolute_difference_in_changes_between_members_as_percent_of_their_mean_size": 4.6}}}]}